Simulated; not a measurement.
{"formula": "Cs2Li2SiO4", "space_group": "P-1", "property": "band gap", "method": {"name": "HSE06, without phonons or spin–orbit coupling, but for the values that name the coupling", "program": "dft"}, "notes": ["Coordinates of k are in the reciprocal axes of the conventional cell."], "structure": {"cell": {"a": 5.551, "b": 5.749, "c": 9.307, "alpha": 84.06, "beta": 76.61, "gamma": 87.33}, "sites": [["Cs", "2i", 0.0173, 0.152, 0.2862], ["Cs", "2i", 0.2876, 0.7329, 0.0168], ["Li", "2i", 0.1979, 0.5891, 0.421], ["Li", "2i", 0.4346, 0.1866, 0.4396], ["Si", "2i", 0.359, 0.3164, 0.7024], ["O", "2i", 0.149, 0.3589, 0.5994], ["O", "2i", 0.237, 0.2057, 0.8694], ["O", "2i", 0.4241, 0.8595, 0.3896], ["O", "2i", 0.4952, 0.4422, 0.2939]], "relaxed_in": "r²SCAN", "starting_structure": "a calculated one from the Materials Project"}, "values": {"band_gap_eV": 5.53, "gap_type": "indirect", "valence_top_at": "zone-boundary point k = (0, 0.5, 0.5)", "conduction_bottom_at": "Γ", "least_direct_gap_eV": 5.68, "least_direct_gap_at": "Γ", "band_gap_with_spin_orbit_eV": 5.54}, "ground_state": {"method": "r²SCAN", "program": "dft", "energy_above_hull_meV_per_atom": 0, "band_gap_eV": 4.65, "magnetic_order": "none"}, "notes_on_the_results": {"notes": ["The gap with spin–orbit coupling is HSE06's, plus the 0.01 eV that the coupling adds to the gap in r²SCAN on this structure."], "on_the_method": {"known_error": "In our tests on crystals other than halides to which it gave 4 to 6 eV, HSE06 missed 14 measured band gaps by 0.4 eV on average, nearly always too narrow, and 28 edges of absorption by as much, either way."}}, "run_times": {"this_property": ["HSE06 single point with band energies (18 atoms, 24 k-points, bands at 4 k-points): 18 s on 16 vCPUs (AMD EPYC).", "r²SCAN+SOC single point with band energies (18 atoms, 36 k-points, with a search for the band edges over many further k-points): 12 s on 16 vCPUs (AMD EPYC).", "Together these used 8.0 vCPU-minutes.", "Of these, the runs added for a study of the band edges with spin–orbit coupling (methods run: r²SCAN+SOC) used 3.2 vCPU-minutes.", "A calculation may also rest on runs that weren't added for it."]}}